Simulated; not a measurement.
{"film": "amorphous In–Ga–Zn oxide (In:Ga:Zn = 3:1:1)", "defect": "an oxygen vacancy", "method": "Plane-wave PAW DFT in VASP 6.6.1, with the potentials In_d, Ga_d_GW, Zn, O and H, at 450 eV, in a periodic amorphous cell of about 72 metal atoms, made self-consistent at the one k-point (¼, ¼, ¼). Each run begins with a rough one in PBEsol, which in a charged cell gives a BRMIX warning, as it starts from neutral atoms. Every run is a single point at a structure that r²SCAN relaxed in our DFT code, in a cell that a learned potential had quenched. A defect's structure is a minimum from a search about one site. It needn't be the lowest there, nor its charge the stable one. The cell has one defect for about 100 O, and a uniform background cancels any charge. Its O are matched to the perfect film's by the least movement, which also names any vacant site, and a distance from the defect is from the nearest of that site and its H. r²SCAN and LAK are meta-GGAs, and HSE06 is a screened hybrid. A shift is a core electron's binding energy, as XPS sees it, less its element's mean in the perfect cell. An initial-state shift has no hole, and is that of the depth of r²SCAN's 1s level, for the metals too. A shift with the hole comes from the cost in total energy of taking an electron from one atom's O 1s, In 3d, Ga 2p or Zn 2p shell and out of the cell, while the valence electrons relax, without spin, and the atoms and the other core electrons are held. That cost less the 1s level's depth is set against its mean over eight O, or two atoms of that metal, drawn at random from the perfect cell, and the difference is added to the initial-state shift. A defect's cell is aligned with the perfect one on the levels of the half of the atoms that lie furthest from the defect. The atoms described are any hydroxyl's O, the nearest metal to any H on metal and, where electrons are trapped, the nearby metal or pair of metals whose spheres gain most s electrons in r²SCAN. Beside an H, those must also match the metals that hold the electrons in our DFT code. If that leaves no O or no metal, the most changed one is added, which is that within 4 Å whose 1s level the defect moves most, up or down. In, Ga and Zn count as bonded to O within 2.65, 2.35 and 2.5 Å, and to H within 2.45, 2.2 and 2.25, and H to O within 1.3.", "film's_making": "The film is modelled by 8 cubic, periodic and stoichiometric cells of 168 atoms, with no surface and no hydrogen of their own. A learned potential cooled each from a melt, at 10 K/ps from 1,900 to 700 K, at no pressure. r²SCAN relaxed the cells to zero pressure, though a cube keeps a shear stress of about 1 GPa, and aged them: it put a vacancy (neutral, and +2) or a proton at each O, or a hydride beside each metal atom, relaxed, undid that and relaxed again, and kept any form that was over 0.04 eV lower with no O–O or metal–metal bond. A wider search can still find lower ones. A sputtered or ALD film isn't made so, and its structure may differ.", "known_errors": "An initial-state shift can have the wrong sign beside a defect: in our first 450 or so defects, r²SCAN's hole added 0.4 to 1.0 eV at a hydroxyl, and took 0.3 to 1.0 eV from a metal with trapped electrons, 0.2 ± 0.1 from a hydride's metal and 0.1 ± 0.2 from an O beside a vacancy. Beside a charged defect that was alone, with no free carriers, the shifts would be roughly 0.2 eV higher for each positive charge and lower for each negative one, which can be 100% of them, and that isn't added. The few drawn atoms leave the zero of the shifts with a hole unsure by about 0.04 eV, or 8% of a shift of 0.5 eV. In five defects' cells, a cutoff of 600 eV or four k-points moved r²SCAN's shifts by at most 0.01 eV, or 2% of their mean size. Between gases, such shifts were within about 5% of those of PySCF with all electrons, though each metal had only two or three gases. No larger cell was tried, and no second code has repeated a film.", "lab_check": "Against hydroxyls' measured O 1s shifts in eight crystalline hydroxides and oxyhydroxides, r²SCAN's were 14% (0.16 eV) off on average, mostly too small, which passes our bar of 25%. LAK's and HSE06's were 12% off. In amorphous InGaZnO₄, ZnGa₂O₄ and ZnAl₂O₄, seven separations of O 1s from a metal's line, less the same in that metal's own oxide, were 92% (0.23 eV) off in r²SCAN, which misses that bar, though the sources themselves scatter by 0.1 to 0.3 eV. The shifts of metal–metal bonds in GaSe and InSe had the right sign and were 33% too small, but are too few for a test. No shift at a vacancy or a hydride was checked.", "series": "XPS shifts: oxygen vacancies in amorphous In–Ga–Zn oxide (In:Ga:Zn = 3:1:1)", "cell": {"name": "cell 4, site 93", "atoms_with_no_defect": "In42 Ga14 Zn14 O98", "side_Å": 13.01, "film's_density_g/cm³": 6.27}, "charge": "0", "metals_about_the_vacant_site_in_the_perfect_film": "In3Ga", "atoms_within_4_Å_of_the_defect_or_described_below,_by_their_numbers_in_this_cell,_xyz_in_Å": "the vacant site: 0.00 0.00 0.00; In 3: 1.33 0.08 1.04; Ga 48: 0.55 0.60 -1.50; O 106: -1.10 -1.26 1.64; In 16: -2.16 0.52 1.39; In 41: -0.24 -2.72 0.38; O 128: -0.45 -0.41 -2.74; O 76: -0.05 2.37 -1.51; O 70: 1.51 -2.18 1.52; O 84: 1.80 2.51 0.69; O 99: 2.21 0.07 -2.34; O 155: -2.02 2.45 0.75; O 149: 1.29 -2.77 -1.21; O 135: 3.24 -0.52 0.36; O 127: 1.35 0.88 3.01; O 140: -3.42 -0.07 -0.26; O 100: -1.82 -2.77 -1.04; In 29: -0.15 3.53 0.31; In 27: 1.35 -1.86 -3.08; Zn 61: 2.87 -2.58 -0.10", "atoms": [{"line": "O 1s of atom 106", "is": "the most changed O within 4 Å", "neighbours_(and_how_many_O_each_metal_has)": "In at 2.09 Å (5 O), In at 2.12 Å (5 O), In at 2.12 Å (5 O)", "from_the_defect_Å": 2.35, "in_the_perfect_film": "In at 2.02 Å (5 O), In at 2.06 Å (6 O), In at 2.09 Å (6 O)", "moved_from_there_Å": 0.25, "initial-state_shift_in_r²SCAN_eV": 0.11, "of_which_the_change_from_the_perfect_film_eV": 0.51, "shift_with_the_hole_eV": {"r²SCAN": -0.21, "LAK": -0.26, "HSE06": -0.2}}, {"line": "In 3d of atom 3", "is": "a metal with a share of the trapped electrons", "neighbours": "O at 2.12, 2.12, 2.32 and 2.50 Å; nearest metal Ga at 2.71 Å", "from_the_defect_Å": 1.69, "in_the_perfect_film": "O at 2.06, 2.07, 2.08, 2.23 and 2.34 Å; nearest metal Ga at 3.22 Å", "moved_from_there_Å": 0.38, "s_electrons_gained_in_r²SCAN": 0.12, "initial-state_shift_in_r²SCAN_eV": 0.33, "of_which_the_change_from_the_perfect_film_eV": 0.24, "shift_with_the_hole_eV": {"r²SCAN": -0.25, "LAK": -0.27, "HSE06": -0.31}}, {"line": "Ga 2p of atom 48", "is": "a metal with a share of the trapped electrons", "neighbours": "O at 1.86, 1.89 and 1.94 Å; nearest metal In at 2.71 Å", "from_the_defect_Å": 1.7, "in_the_perfect_film": "O at 1.83, 1.86, 1.87 and 1.90 Å; nearest metal In at 3.02 Å", "moved_from_there_Å": 0.22, "s_electrons_gained_in_r²SCAN": 0.07, "initial-state_shift_in_r²SCAN_eV": 0.16, "of_which_the_change_from_the_perfect_film_eV": 0.39, "shift_with_the_hole_eV": {"r²SCAN": -0.46, "LAK": -0.52, "HSE06": -0.49}}], "other_atoms_within_4_Å": {"columns": "the atom (and its neighbours), its distance from the defect in Å, its initial-state shift in r²SCAN, and the change in that from the perfect film, in eV", "rows": ["In 16 (5 O, was 6 O) 2.63 0.13 0.25", "In 41 (5 O, was 6 O) 2.76 0.05 0.26", "O 128 (In3Ga) 2.81 0.04 0.09", "O 76 (In2Ga) 2.81 -0.10 0.00", "O 70 (In3Zn) 3.05 -0.20 0.01", "O 84 (In3Ga) 3.16 0.20 -0.20", "O 99 (In3Ga, was In2Ga) 3.22 -0.19 0.11", "O 155 (In2Ga) 3.27 0.12 0.18", "O 149 (In2Zn2) 3.28 -0.02 -0.05", "O 135 (In3Zn) 3.31 -0.24 -0.21", "O 127 (In2Zn2) 3.41 0.07 -0.07", "O 140 (In3) 3.43 -0.18 0.10", "O 100 (In3) 3.48 -0.30 0.08", "In 29 (6 O) 3.54 -0.01 -0.07", "In 27 (6 O) 3.84 -0.14 -0.01", "Zn 61 (5 O) 3.86 0.08 -0.06"]}, "initial-state_shifts_in_r²SCAN_of_the_cell's_97_O": {"mean_change_from_the_perfect_film_of_the_12_within_4_Å_eV": 0.05, "greatest_eV": {"here": 0.84, "at_the_same_sites_in_the_perfect_film": 0.81}, "number_over_+0.8_eV": {"here": 2, "at_the_same_sites_in_the_perfect_film": 1}}, "mean_seconds_for_one_hole_on_16_vCPUs,_with_the_last_two_starting_from_r²SCAN's_orbitals": {"the start in PBEsol": 277, "r²SCAN": 478, "LAK": 605, "HSE06": 2600}, "run_times": ["r²SCAN ground state, with core levels and field gradients, in VASP, 2 runs (167 to 168 atoms): 662 to 842 s each on 16 vCPUs (AMD EPYC, Intel Xeon).", "single points with a core hole in r²SCAN, then LAK, then HSE06, in VASP, 3 runs (167 atoms): 3,422 to 4,476 s each on 16 vCPUs (AMD EPYC, Intel Xeon).", "LAK ground state, with core levels and field gradients, in VASP (167 atoms): 786 s on 16 vCPUs (AMD EPYC).", "HSE06 ground state, with core levels and field gradients, in VASP (167 atoms): 3,169 s on 16 vCPUs (AMD EPYC)."]}